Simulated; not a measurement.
{"formula": "K5NaH6", "space_group": "C2/m", "property": "refractive index and optical absorption", "method": {"name": "r²SCAN by independent particles, moved to HSE06's gap, without excitons, local fields, phonons or spin–orbit coupling", "program": "dft", "known_error": "In our tests on 54 crystals with direct gaps over 1.2 eV, it missed the refractive index measured below the gap by 3% on average, while Abbe numbers were about a quarter too high, and absorption near the edge was often only half the measured."}, "notes": ["The remaining notes are on the crystal's structure and ground state.", "The gap in r²SCAN is typically 20 to 30% too narrow, by our tests."], "values": {"refractive_index_at_long_wavelengths": 1.6, "electronic_permittivity": 2.54, "refractive_index_at_589_nm": 1.64, "birefringence_at_long_wavelengths": 0.002, "birefringence_at_589_nm": 0.002, "abbe_number": 18, "onset_of_direct_absorption_at_1_per_μm_eV": 4.43, "onset_above_band_gap_eV": 0.13, "onset_of_direct_absorption_at_10_per_μm_eV": 4.59, "direct_absorption_at_589_nm_per_μm": 0, "efficiency_of_an_ideal_solar_cell_0.5_μm_thick_by_direct_absorption_percent": 0.0}, "structure": {"cell": {"a": 6.769, "b": 11.747, "c": 6.756, "beta": 109.43}, "sites": [["K", "2a", 0, 0, 0], ["K", "4g", 0, 0.3357, 0], ["K", "4h", 0, 0.1671, 0.5], ["Na", "2d", 0, 0.5, 0.5], ["H", "4i", 0.2659, 0, 0.7341], ["H", "8j", 0.2392, 0.3419, 0.7427]], "relaxed_in": "r²SCAN", "starting_structure": "a calculated one from the Alexandria database"}, "ground_state": {"method": "r²SCAN", "program": "dft", "energy_above_hull_meV_per_atom": 19, "magnetic_order": "none"}, "notes_on_the_results": {"notes": ["Every transition is moved up by 0.59 eV, which makes the least direct gap 4.33 eV, as in HSE06. The band gap in HSE06 is 4.30 eV, and without phonons nothing is absorbed between the two.", "The transition across r²SCAN's least direct gap, at Γ, is forbidden or nearly so: its Kane energy 2|p|²/m is under 0.01 eV. The first transition at that point whose mean Kane energy is 1 eV or more lies 0.10 eV higher.", "Some polarisation reaches 1 per μm at 4.39 eV, and at 4.55 eV all of them do, a spread of 0.15 eV. The first polarisation lies nearly perpendicular to the ab plane and the last along b, 90° apart.", "Up to 11 eV, the mean ε₂, smoothed by 0.1 eV, has peaks of 4.2 at 6.6 eV and 2.3 at 9.1 eV.", "The onsets share the error of HSE06's gap. In our tests on crystals other than halides to which it gave 4 to 6 eV, HSE06 missed 14 measured band gaps by 0.4 eV on average, nearly always too narrow, and 28 edges of absorption by as much, either way."]}, "run_times": {"this_property": ["HSE06 single point with band energies (12 atoms, 3×3×3 k-mesh, bands at 7 k-points): 14 s on 16 vCPUs (Intel Xeon).", "r²SCAN single point with independent-particle optics (12 atoms, 4×4×4 k-mesh, 79 bands, k·p interpolation between the k-points): 32 s on 4 vCPUs (Intel Xeon).", "r²SCAN single point with independent-particle optics (12 atoms, 4×4×4 k-mesh, 1 k-point for the optics, 26 empty bands): 29 s on 4 vCPUs (Intel Xeon).", "Together these used 7.8 vCPU-minutes."]}}